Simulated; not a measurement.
{"formula": "Rb2MgPu2Se6", "space_group": "C2/m", "property": "orbital make-up of the electronic states", "method": {"name": "r²SCAN+rVV10, with Löwdin's projections of the states", "program": "our DFT code", "known_error": "In our tests on 61 crystals, our DFT code and VASP agreed within 0.05 eV on a centre and 1 point on a share nine times in ten, but another choice of orbitals often changes a share by 10 to 60% of itself, and typically moves a centre by 0.1 eV, or by 0.3 for an early metal's d and 0.7 for a metal's p."}, "notes": ["Our DFT code projects the states on free atoms' orbitals, made orthogonal by Löwdin's method, and our own script averages over energy, so counts and shares are approximate.", "A shell's centre is the mean energy of the middle 80% of its filled states, over all its element's atoms, and its marks are the means around their 10% and 90% points. Its count includes its share of the bonds, so a formally empty shell has one too.", "Energies are from the valence-band top, and states are counted down to −12 eV, or −17 for Rb 4p, Pu 6d and Se 4p. A shell may have gaps between its marks, so its centre is a mean and needn't be a level. Weight in a distant band can pull a mark far out, and the centre too.", "In reality the 5f states of Pu are much changed by spin–orbit coupling and by correlation, which are left out, so their figures are only a rough guide.", "The shares of the highest filled and the lowest empty state are means over any states that are degenerate with them. Those within 0.3 eV can differ, since a flatter band nearby can outweigh that state.", "The rest of the states lies in shells that aren't named, such as most elements' outer s, or in no orbital, as between the atoms. Most metals' empty p shells aren't projected on, so their neighbours' counts and shares take in part of that weight.", "The d shell of Pu is wide enough to take in part of the neighbours' states, so its weight in the filled states can be too high.", "These states are calculated without spin–orbit coupling, which would split Rb 4p and Se 4p.", "The remaining notes are on the crystal's structure and ground state.", "A partly filled 5f shell has several states in r²SCAN, and a calculation can end in one that is up to 0.1 eV per atom above the lowest, with another gap and another ranking of the magnetic orders.", "r²SCAN puts the filled 5f levels of plutonium too high and the empty ones too low, so the real gap may be much wider than r²SCAN's.", "With spin–orbit coupling a gap in r²SCAN+rVV10 is usually too narrow, so it needn't be nearer the real one than the gap without.", "r²SCAN+rVV10 can choose the wrong magnetic order, or give one to a crystal that really has none."], "caution": "The crystal's structure or ground state is in some doubt; see the notes after the results.", "structure": {"cell": {"a": 7.18, "b": 12.15, "c": 8.341, "beta": 105.75}, "sites": [["Rb", "4g", 0, 0.1667, 0], ["Mg", "2c", 0, 0, 0.5], ["Pu", "4h", 0, 0.3336, 0.5], ["Se", "4i", 0.2655, 0, 0.3095], ["Se", "8j", 0.2293, 0.1659, 0.6898]], "relaxed_in": "r²SCAN+rVV10", "starting_structure": "a calculated one from the Alexandria database"}, "values": {"filled_shells": {"Rb 4p": {"electrons_per_atom": 6.0, "centre_eV": -10.63, "lower_mark_eV": -11.0, "upper_mark_eV": -10.5}, "Pu 6d": {"electrons_per_atom": 2.4, "centre_eV": null, "lower_mark_eV": null, "upper_mark_eV": -1.2}, "Pu 5f": {"electrons_per_atom": 5.1, "centre_eV": -1.31, "lower_mark_eV": -2.1, "upper_mark_eV": -0.4}, "Se 4p": {"electrons_per_atom": 4.7, "centre_eV": -1.67, "lower_mark_eV": -3.0, "upper_mark_eV": -0.6}}, "shares_within_0.3_eV_of_the_valence_band_top_percent": {"Pu 5f": 50, "Se 4p": 46, "Pu 6d": 1, "the rest": 3}, "shares_within_0.3_eV_of_the_conduction_band_bottom_percent": {"Pu 5f": 86, "Se 4p": 10, "Pu 6d": 2, "the rest": 2}, "shares_of_the_highest_filled_state_percent": {"Pu 5f": 75, "Se 4p": 24, "the rest": 1}, "shares_of_the_lowest_empty_state_percent": {"Pu 5f": 97, "Se 4p": 2, "the rest": 1}, "other_spins_edge_below_the_valence_band_top_eV": 0.48, "other_spins_edge_above_the_conduction_band_bottom_eV": 1.39, "top_and_bottom_have_opposite_spins": false}, "ground_state": {"method": "r²SCAN+rVV10", "program": "our DFT code", "energy_above_hull_meV_per_atom": 57, "magnetic_order": "ferromagnetic"}, "notes_on_the_results": {"notes": ["Part of Pu 6d lies far down, among the s bands, which pull its lower mark down to −11.9 eV, and can pull its centre too, which comes out at −3.95 eV, so neither is given as a value.", "The highest energy at which Rb 4p holds most of the states is −10.34 eV, and the next band begins 6.60 eV above that.", "The remaining notes are on the crystal's structure and ground state.", "The ground state's moments on plutonium are the spins alone, without the orbital moments that spin–orbit coupling brings. The real moments on plutonium, and their order, may be quite different, or they may vanish."]}, "run_times": {"this_property": ["Our DFT code, r²SCAN+rVV10 single point with density of states (11 atoms, 100 k-points, 567-point k-mesh for the density of states, spin-polarised): 66 s on 16 vCPUs (AMD EPYC)."]}}